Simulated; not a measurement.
{"formula": "C22H16Cd3N30S6", "space_group": "P-1", "property": "relaxed structure and formation energy", "method": {"name": "r²SCAN+rVV10", "program": "dft", "known_error": "On molecular and organic crystals with hydrogen in our tests, none with a Hubbard U, it put 14 formation energies 0.1 eV per atom below their measured enthalpies, and made volumes 5% too small, on average. Its competing phases and elements may have used any of our builds. Put on one zero, their energies agreed within 0.13 meV per atom in nine of ten, but about one magnetic run in fifty ended in another state."}, "notes": ["The hull is built from a list of measured and predicted phases of these elements, in the same method. Most of those were relaxed by a learned potential and then loosely by DFT, which in a few left the potential's cell as it was.", "The formation energy leaves out zero-point energy, which matters with so much hydrogen.", "An organic compound can lie far above the hull and still keep, since its bonds change only over high barriers.", "The groups are judged by their atoms' distances, and leave out bonds to metals.", "A label such as Cd1 counts that element's sites, in the structure's order.", "The formation energy is relative to hcp Cd, graphite, N₂ molecules, H₂ molecules and orthorhombic S₈.", "Our list of phases has no other structure of this formula, so none was compared.", "The gap in r²SCAN+rVV10 is typically 20 to 30% too narrow, by our tests."], "values": {"formation_energy_eV_per_atom": 0.16, "energy_above_hull_meV_per_atom": 351, "cohesive_energy_eV_per_atom": 4.69, "band_gap_eV": 3.68, "gap_is_direct": true, "least_direct_gap_eV": 3.68, "density_g_per_cm3": 2.11, "volume_Å3_per_atom": 12.57, "magnetic_order": "none", "covalent_groups_of_non_metals_per_formula_unit": {"CNS": 6, "C4H4N6": 4}, "dimensions_of_bonding": 2, "is_polar": false, "nearest_neighbours_Å": {"C–H": 1.08, "C–N": 1.17, "C–S": 1.62, "Cd–N": 2.2}, "neighbours": {"Cd1": "6 N (2 at 2.27, 2 at 2.35 and 2 at 2.39 Å) [CdN₆ octahedron, angles 83 to 97°]", "Cd2": "4 N at 2.20 to 2.34 Å and 1 S at 2.63 Å [CdN₄S square pyramid]", "C1, C2 and C7": "1 N at 1.17 to 1.18 Å and 1 S at 1.62 to 1.64 Å (N–C–S 177 to 178°)", "C3, C4, C5, C6, C8, C9, C10 and C11": "1 H at 1.08 Å and 2 N at 1.30 to 1.37 Å (N–C–N 108 to 109°)", "N1, N8, N10 and N12": "1 C at 1.30 Å and 1 N at 1.38 Å (C–N–N 107°)", "N2, N4 and N6": "1 C at 1.17 to 1.18 Å and 1 Cd at 2.20 to 2.27 Å (C–N–Cd 148 to 159°)", "N3, N5, N14 and N15": "1 C at 1.30 to 1.31 Å, 1 N at 1.38 Å (C–N–N 109°) and 1 Cd at 2.31 to 2.39 Å", "N7, N9, N11 and N13": "2 C at 1.36 to 1.37 Å and 1 N at 1.37 Å", "H1, H2, H3, H4, H5, H6, H7 and H8": "1 C at 1.08 Å", "S1": "1 C at 1.64 Å and 1 Cd at 2.63 Å (C–S–Cd 97°)", "S2 and S3": "1 C at 1.62 Å"}, "lowest_mixture_of_other_formulas": [{"formula": "C3H6N6", "space_group": "P2_1/c", "share_of_atoms": 0.364, "formation_energy_eV_per_atom": -0.23}, {"formula": "N2", "space_group": "P4_2/mnm", "share_of_atoms": 0.229, "formation_energy_eV_per_atom": -0.047, "structure_is_from": "the Materials Project"}, {"formula": "C", "share_of_atoms": 0.213}, {"formula": "(NH4)2S5", "space_group": "P2_1/c", "share_of_atoms": 0.117, "formation_energy_eV_per_atom": -0.3, "structure_is_from": "the Materials Project"}, {"formula": "CdS", "space_group": "P6_3mc", "share_of_atoms": 0.078, "formation_energy_eV_per_atom": -0.786, "structure_is_from": "the Materials Project"}], "energy_above_that_mixture_meV_per_atom": 351}, "structure": {"cell": {"a": 6.84, "b": 10.444, "c": 13.927, "alpha": 88.06, "beta": 80.42, "gamma": 80.54}, "sites": [["Cd", "1a", 0, 0, 0], ["Cd", "2i", 0.2602, 0.6293, 0.5857], ["C", "2i", 0.031, 0.0856, 0.361], ["C", "2i", 0.0904, 0.5543, 0.3867], ["C", "2i", 0.1642, 0.3863, 0.0629], ["C", "2i", 0.1916, 0.1358, 0.7932], ["C", "2i", 0.2565, 0.181, 0.0966], ["C", "2i", 0.2443, 0.1716, 0.5419], ["C", "2i", 0.3432, 0.7946, 0.0952], ["C", "2i", 0.3723, 0.9703, 0.7105], ["C", "2i", 0.3804, 0.6407, 0.8765], ["C", "2i", 0.4166, 0.3375, 0.26], ["C", "2i", 0.473, 0.2548, 0.6011], ["N", "2i", 0.0565, 0.3197, 0.0216], ["N", "2i", 0.0753, 0.8233, 0.6012], ["N", "2i", 0.114, 0.1905, 0.044], ["N", "2i", 0.1961, 0.5704, 0.4416], ["N", "2i", 0.1968, 0.0329, 0.8488], ["N", "2i", 0.2756, 0.8832, 0.0498], ["N", "2i", 0.2921, 0.3028, 0.1109], ["N", "2i", 0.2877, 0.6192, 0.8059], ["N", "2i", 0.3022, 0.1003, 0.7046], ["N", "2i", 0.31, 0.9281, 0.797], ["N", "2i", 0.3334, 0.1749, 0.6227], ["N", "2i", 0.3249, 0.245, 0.4743], ["N", "2i", 0.4328, 0.3335, 0.1616], ["N", "2i", 0.416, 0.6332, 0.7201], ["N", "2i", 0.4678, 0.2978, 0.5123], ["H", "2i", 0.114, 0.2327, 0.811], ["H", "2i", 0.156, 0.4905, 0.0625], ["H", "2i", 0.1235, 0.118, 0.5387], ["H", "2i", 0.2889, 0.317, 0.3113], ["H", "2i", 0.3357, 0.0934, 0.1245], ["H", "2i", 0.323, 0.6413, 0.9533], ["H", "2i", 0.4335, 0.7221, 0.3487], ["H", "2i", 0.4648, 0.9153, 0.6506], ["S", "2i", 0.0465, 0.4735, 0.694], ["S", "2i", 0.1735, 0.9579, 0.312], ["S", "2i", 0.4418, 0.6704, 0.154]], "relaxed_in": "r²SCAN+rVV10", "before_relaxation": {"source": "a measured one from the Crystallography Open Database", "space_group": "P-1", "cell": {"a": 7.092, "b": 10.487, "c": 13.836, "alpha": 87.44, "beta": 81.16, "gamma": 82.85}, "sites": [["Cd", "1a", 0, 0, 0], ["Cd", "2i", 0.2565, 0.6281, 0.5904], ["C", "2i", 0.0222, 0.0961, 0.361], ["C", "2i", 0.0773, 0.5648, 0.3899], ["C", "2i", 0.1557, 0.3861, 0.0677], ["C", "2i", 0.1929, 0.1262, 0.7895], ["C", "2i", 0.2519, 0.1862, 0.0968], ["C", "2i", 0.275, 0.1589, 0.5384], ["C", "2i", 0.3274, 0.7996, 0.1001], ["C", "2i", 0.3938, 0.9723, 0.7209], ["C", "2i", 0.3957, 0.6357, 0.8762], ["C", "2i", 0.411, 0.3484, 0.2609], ["C", "2i", 0.4844, 0.2503, 0.6014], ["N", "2i", 0.0499, 0.3191, 0.0268], ["N", "2i", 0.0709, 0.8075, 0.6224], ["N", "2i", 0.1116, 0.1904, 0.0466], ["N", "2i", 0.1769, 0.5806, 0.4452], ["N", "2i", 0.198, 0.029, 0.8504], ["N", "2i", 0.2451, 0.8854, 0.0635], ["N", "2i", 0.2841, 0.3071, 0.1129], ["N", "2i", 0.3018, 0.6113, 0.8078], ["N", "2i", 0.3156, 0.095, 0.707], ["N", "2i", 0.3276, 0.9301, 0.8073], ["N", "2i", 0.3515, 0.1684, 0.6221], ["N", "2i", 0.3557, 0.2315, 0.4704], ["N", "2i", 0.4234, 0.3403, 0.1626], ["N", "2i", 0.4256, 0.6221, 0.7202], ["N", "2i", 0.4891, 0.2901, 0.5108], ["H", "2i", 0.1163, 0.2055, 0.8008], ["H", "2i", 0.1454, 0.4764, 0.0663], ["H", "2i", 0.1787, 0.1076, 0.5312], ["H", "2i", 0.3032, 0.3352, 0.3074], ["H", "2i", 0.3208, 0.1108, 0.1186], ["H", "2i", 0.3463, 0.6368, 0.9432], ["H", "2i", 0.4386, 0.7251, 0.3548], ["H", "2i", 0.4829, 0.9247, 0.6747], ["S", "2i", 0.0578, 0.461, 0.6925], ["S", "2i", 0.1497, 0.9596, 0.3397], ["S", "2i", 0.4485, 0.678, 0.1486]]}}, "measured": ["Measured at 298 K: a = 7.092 Å, b = 10.487 Å, c = 13.836 Å, α = 87.44°, β = 81.16° and γ = 82.85° (Govor et al., Acta Crystallographica C, 2008; COD 2016524). The relaxed volume is 4.1% smaller. In the measured cell, the relaxed fractional coordinates put the farthest atom 0.40 Å from its measured place. One C atom's nearest N in the measured crystal lies at 1.15 Å, and in the relaxed one those two lie 1.18 Å apart. Either the calculation or the measurement may be at fault, since published coordinates are often much less sure than the cell."], "notes_on_the_results": {"notes": ["DFT reaches this structure both by itself and after a learned potential has taken the relaxation's first steps. No distortion of lower symmetry was looked for, except any that an order of spins or orbitals brings, so the crystal may be unstable against one.", "The strongest bonds, judged by their lengths, form layers, and the shortest contact between those is H–H at 2.44 Å. Between atoms other than H it is C–N at 3.06 Å.", "No moments survive from a start with parallel spins.", "The band gap is direct, at the zone-boundary point k = (0.5, 0, 0). The conduction bands are as low at the zone-boundary point k = (0.5, 0.5, 0.5), to within 0.01 eV. Here k is in the reciprocal axes of the conventional cell."]}, "run_times": {"relaxation_and_ground_state": ["The learned potential PET-MAD, first guess at the structure, which DFT may not use (77 atoms): 58 s on 4 vCPUs (AMD EPYC).", "r²SCAN+rVV10 single point, 2 runs (77 atoms, 12 k-points, spin-polarised): 19 to 25 s each on 16 vCPUs (AMD EPYC).", "r²SCAN+rVV10 relaxation, 3 runs (77 atoms): from 37 s (48 k-points, 2 steps) to 41 s (8 k-points, 12 steps) on 16 vCPUs (AMD EPYC), summing to 1.9 min.", "r²SCAN+rVV10 single point with band energies, 3 runs (77 atoms, 12 k-points): from 19 s (bands at 15 k-points) to 41 s (bands at 46 k-points) on 16 vCPUs (AMD EPYC), summing to 93 s.", "Together these used 71 vCPU-minutes."]}}